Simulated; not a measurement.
{"formula": "Ba8ZnIn2", "space_group": "C2/m", "property": "magnetic ground state among collinear orders", "method": {"name": "r²SCAN", "program": "dft", "known_error": "On metals with no moment on V to Ni or in an f shell in our tests, it told rightly whether a magnet has a net moment or is an antiferromagnet in 4 of 7, gave moments to 7 of 18 that have no magnetic order, and made weak magnets' moments several times too large. Its competing phases and elements may have used any of our builds. Put on one zero, their energies agreed within 0.13 meV per atom in nine of ten, but about one magnetic run in fifty ended in another state."}, "notes": ["The moments are spins alone, and a site's is that within a sphere whose radius is about 0.4 of its atom's shortest bond.", "A label such as Ba1 counts that element's sites, in the structure's order.", "r²SCAN can give a metal moments that are too large, or that the real one lacks, and can choose the wrong order."], "caution": "Some of these results are doubtful; see the notes after them.", "structure": {"cell": {"a": 21.419, "b": 6.013, "c": 8.287, "beta": 108.2}, "sites": [["Ba", "4i", 0.0984, 0, 0.4311], ["Ba", "4i", 0.1606, 0, 0.9548], ["Ba", "4i", 0.2933, 0, 0.7021], ["Ba", "4i", 0.4718, 0, 0.2077], ["Zn", "2a", 0, 0, 0], ["In", "4i", 0.3163, 0, 0.2976]], "relaxed_in": "r²SCAN", "starting_structure": "a calculated one from the Alexandria database"}, "values": {"magnetic_order": "antiferromagnetic", "kind_of_order_is_decided_in_this_method": false, "net_moment_μB_per_formula_unit": 0.0, "site_moments_μB": {"Ba1": [0.04, -0.04], "Zn": [0.21, -0.21], "In": [0.03, -0.03]}, "list_of_orders": [{"order": "the ground state's order (spins opposed in none of the Zn–Zn pairs at 8.29 Å and all at 11.10 Å)", "energy_meV_per_magnetic_atom": -0.8}, {"order": "parallel spins", "energy_meV_per_magnetic_atom": 0}, {"order": "spins opposed in all of the Zn–Zn pairs at 8.29 Å and none at 11.10 Å", "energy_meV_per_magnetic_atom": 16.5}, {"order": "spins opposed in all of the Zn–Zn pairs at 8.29 Å and all at 11.10 Å", "energy_meV_per_magnetic_atom": 17.2}]}, "ground_state": {"method": "r²SCAN", "program": "dft", "energy_above_hull_meV_per_atom": 13}, "notes_on_the_results": {"notes": ["By their coarse meshes of k-points, the list's energies can be several meV off.", "The magnetic order is undecided, since the lowest states are too close to rank with confidence. One of them has a net moment of 0.9 μB per formula unit, and the values are for another. Spins are parallel out to 10.24 Å, and opposed in all of the Zn–Zn pairs at 11.12 Å and in all at 11.70 Å. The spins form alternating (100) layers, 10.2 Å apart.", "This is the lowest state found from eight collinear starts. The list's distances and energies, per Zn, are from rougher runs with fewer k-points, on the structure relaxed from parallel spins. With the two compared states relaxed and with the full k-points, this state lies 0.8 meV per Zn below parallel spins. The list leaves out the state without moments, which lies at +73."]}}